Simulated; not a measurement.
{"formula": "Tl2Ra2Cu2HgO8", "space_group": "I4mm", "property": "band gap", "method": {"name": "HSE06, without phonons or spin–orbit coupling", "program": "dft", "known_error": "In our tests on nine magnetic oxides of copper, HSE06's gap was always wider than the measured one, by 1.4 eV on average."}, "notes": ["Whether the gap is direct is judged in the zone of the magnetic cell, which is twice as large as the crystal's primitive cell and folds its bands.", "Spin–orbit coupling, which is left out, may narrow this gap.", "In our tests on 202 insulators with thallium, it took 0.15 eV off the gap in the median, and up to 1.0.", "HSE06 with spin–orbit coupling isn't set up here for magnets.", "The remaining notes are on the crystal's structure and ground state.", "Nearly all the compounds of Ra from which the hull is built are copies of like elements' compounds, so a missing competing phase is likelier than usual.", "r²SCAN binds monovalent Cu in oxides too weakly against divalent Cu and the metal, by about 0.1 eV for each Cu atom in our test against measurement. So it makes Cu₂O unstable against CuO and Cu, though the real one is stable.", "The ground state's band edges weren't searched for again with spin–orbit coupling, so its gap with that may be too wide. The ground state's two gaps alone don't show whether spin–orbit coupling has inverted the bands.", "r²SCAN can choose the wrong magnetic order, or give one to a crystal that really has none."], "values": {"band_gap_eV": 1.28, "gap_type": "indirect", "least_direct_gap_eV": 1.74, "band_gap_with_spin_orbit_eV": null, "sizes_of_the_largest_moments_within_atomic_spheres_μB": {"Cu": 0.68}}, "structure": {"cell": {"a": 3.897, "c": 29.802}, "sites": [["Tl", "2a", 0, 0, 0], ["Tl", "2a", 0, 0, 0.2831], ["Ra", "2a", 0, 0, 0.1265], ["Ra", "2a", 0, 0, 0.8737], ["Cu", "2a", 0, 0, 0.4472], ["Cu", "2a", 0, 0, 0.5536], ["Hg", "2a", 0, 0, 0.7106], ["O", "2a", 0, 0, 0.2166], ["O", "2a", 0, 0, 0.3516], ["O", "2a", 0, 0, 0.641], ["O", "2a", 0, 0, 0.781], ["O", "4b", 0, 0.5, 0.0472], ["O", "4b", 0, 0.5, 0.4497]], "relaxed_in": "r²SCAN", "starting_structure": "a guess, made by putting other elements into another crystal's structure, with its cell estimated from like compounds, by learned potentials and a fit to DFT's volumes"}, "ground_state": {"method": "r²SCAN", "program": "dft", "energy_above_hull_meV_per_atom": 44, "band_gap_eV": 0.18, "band_gap_with_spin_orbit_eV": 0.14, "magnetic_order": "antiferromagnetic"}, "run_times": {"this_property": ["HSE06 single point with band energies, 2 runs (30 atoms, 9 k-points, spin-polarised): 59 s (bands at 3 k-points) and 82 s (bands at 5 k-points) on 32 vCPUs (Intel Xeon)."]}}